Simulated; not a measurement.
{"formula": "MgHgS2", "space_group": "Cm", "property": "Seebeck coefficient against doping and temperature", "of": {"carriers": "holes"}, "method": {"name": "Boltzmann equation at a constant relaxation time, on r²SCAN's bands with spin–orbit coupling", "program": "The DFT code and BoltzTraP2 26.3.1", "known_error": "In our only tests with gaps over 1 eV in r²SCAN, on three oxides and TiCoSb, whose gaps reach 2.2 eV, it fell short of all 14 measured coefficients, typically by a third."}, "notes": ["BoltzTraP2 interpolated the bands from 392 k-points that symmetry leaves distinct, and misses further points near the edges by about 1 meV.", "Each mass is that of one parabolic band with as many holes and the same conductivity or Seebeck coefficient.", "The values without an axis are for grains of all orientations side by side. In so low a symmetry the axes are the conductivity's principal ones, which are found anew at each doping and temperature.", "While one sign of carrier conducts, the coefficient depends on how the relaxation time changes with energy, and not on its length. The second set of values has scattering in proportion to the density of states, which in doped crystals missed measurements by more, nearly always falling short, and sometimes had the wrong sign.", "Doping only moves the Fermi level in the static crystal's bands, which is crude at 10²¹ per cm³. Phonon drag and polarons are left out, and whether the crystal can be so doped or so heated isn't calculated.", "The remaining notes are on the crystal's structure and ground state.", "The gap in r²SCAN is typically 20 to 30% too narrow, by our tests."], "caution": "Some of these results are doubtful; see the notes after them.", "values": {"net_doping_per_cm3": [1e+18, 1e+19, 1e+20, 1e+21], "seebeck_coefficient_microvolt_per_K": {"300 K": [543, 346, 166, 70], "600 K": [662, 464, 274, 126], "900 K": [734, 536, 341, 169]}, "seebeck_coefficient_with_scattering_by_density_of_states_microvolt_per_K": {"300 K": [474, 278, 100, 16], "600 K": [574, 377, 186, 57], "900 K": [635, 446, 253, 99]}, "seebeck_coefficient_by_axis_microvolt_per_K": {"best conducting": {"300 K": [542, 345, 164, 63], "600 K": [653, 455, 264, 111], "900 K": [718, 521, 326, 152]}, "second": {"300 K": [539, 343, 164, 59], "600 K": [653, 455, 265, 194], "900 K": [740, 544, 360, 228]}, "third": {"300 K": [571, 376, 208, 122], "600 K": [750, 553, 362, 119], "900 K": [805, 607, 398, 172]}}, "conductivity_over_relaxation_time_1e18_per_ohm_m_s": {"300 K": [0.03, 0.3, 2.7, 18], "600 K": [0.023, 0.22, 2.1, 17], "900 K": [0.018, 0.18, 1.8, 16]}, "conductivity_over_relaxation_time_by_axis_1e18_per_ohm_m_s": {"best conducting": {"300 K": [0.07, 0.7, 6.4, 39], "600 K": [0.051, 0.51, 4.8, 35], "900 K": [0.039, 0.39, 3.8, 31]}, "second": {"300 K": [0.015, 0.15, 1.4, 7.9], "600 K": [0.011, 0.11, 1.0, 8.0], "900 K": [0.0085, 0.085, 0.83, 9.0]}, "third": {"300 K": [0.005, 0.05, 0.49, 6.7], "600 K": [0.0062, 0.062, 0.64, 7.2], "900 K": [0.0076, 0.076, 0.77, 6.8]}}, "undoped_seebeck_coefficient_microvolt_per_K": {"900 K": -592}, "undoped_seebeck_coefficient_with_scattering_by_density_of_states_microvolt_per_K": {"900 K": -813}, "undoped_seebeck_coefficient_by_axis_microvolt_per_K": {"best conducting": {"900 K": -395}, "second": {"900 K": -746}, "third": {"900 K": -725}}, "undoped_conductivity_over_relaxation_time_1e18_per_ohm_m_s": {"900 K": 0.00072}, "undoped_conductivity_over_relaxation_time_by_axis_1e18_per_ohm_m_s": {"best conducting": {"900 K": 0.00092}, "second": {"900 K": 0.00066}, "third": {"900 K": 0.00059}}, "undoped_carriers_of_each_sign_per_cm3": {"900 K": 5600000000000000.0}, "fermi_level_below_the_valence_band_top_eV": {"300 K": [-0.1, -0.04, 0.04, 0.17], "600 K": [-0.26, -0.14, -0.02, 0.15], "900 K": [-0.46, -0.28, -0.1, 0.12]}, "conductivity_mass_in_electron_masses": {"300 K": [0.94, 0.95, 1.0, 1.6], "600 K": [1.2, 1.3, 1.3, 1.7], "900 K": [1.5, 1.5, 1.6, 1.8]}, "seebeck_mass_in_electron_masses": {"300 K": [1.5, 1.5, 1.5, 2.4], "600 K": [1.8, 1.9, 1.9, 2.4], "900 K": [2.1, 2.2, 2.2, 2.4]}, "highest_power_factor_over_relaxation_time_1e10_W_per_m_K2_s": {"300 K": 8.8, "600 K": 26, "900 K": 45}, "doping_at_that_power_factor_per_cm3": {"300 K": 9e+20, "600 K": 1e+21, "900 K": 1e+21}, "seebeck_coefficient_at_that_power_factor_microvolt_per_K": {"300 K": 73, "600 K": 126, "900 K": 169}, "with_a_coefficient_of_at_least_100_microvolt_per_K": {"highest_power_factor_over_relaxation_time_1e10_W_per_m_K2_s": {"300 K": 8.0}, "doping_at_that_power_factor_per_cm3": {"300 K": 3e+20}, "seebeck_coefficient_at_that_power_factor_microvolt_per_K": {"300 K": 101}}, "gap_of_these_bands_eV": 1.47}, "structure": {"cell": {"a": 13.597, "b": 4.113, "c": 7.047, "beta": 100.27}, "sites": [["Mg", "2a", 0, 0, 0], ["Mg", "2a", 0.2533, 0, 0.7495], ["Hg", "2a", 0.5029, 0, 0.5053], ["Hg", "2a", 0.7493, 0, 0.2364], ["S", "2a", 0.0709, 0, 0.7035], ["S", "2a", 0.3114, 0, 0.4403], ["S", "2a", 0.5571, 0, 0.1745], ["S", "2a", 0.8171, 0, 0.9194]], "relaxed_in": "r²SCAN", "starting_structure": "a calculated one from the Alexandria database"}, "ground_state": {"method": "r²SCAN", "program": "dft", "energy_above_hull_meV_per_atom": 36, "magnetic_order": "none"}, "notes_on_the_results": {"notes": ["The bands have a gap of 1.47 eV, against a gap of 1.49 eV without spin–orbit coupling.", "Within 0.3 eV of their top, the valence bands have maxima at Γ (one valley), at Γ (one valley, 0.14 eV lower) and at Γ (one valley, 0.22 eV lower).", "The undoped values hang on the gap, and the coefficient above all on the assumption that electrons and holes have the same relaxation time. At 900 K they hold only for a perfect crystal, since a real one's defects can outnumber so few carriers. At 900 K the coefficient can be tens of μV/K off, since the sums count no state over 18 kT from the Fermi level. At 300 and 600 K the gap is too wide for the sums to give them.", "The highest power factor is sought among the dopings of 10¹⁷ to 10²¹ per cm³ that give the coefficient the carriers' own sign, and leave the Fermi level within 0.5 eV of the gap. At 600 and 900 K it is still rising at one of those limits. At 300 K its coefficient is under 100 μV/K in size, so the carriers' own conduction of heat would leave a poor thermoelectric."]}, "run_times": {"this_property": ["r²SCAN+SOC single point with band energies, 4 runs (8 atoms, 60 k-points): from 9 s (bands at 5 k-points) to 50 s (bands at 190 k-points) on 16 vCPUs (Intel Xeon), summing to 1.9 min.", "BoltzTraP2, band interpolation and Boltzmann transport (8 atoms, 12 bands, 392 irreducible k-points): 30 s on 4 vCPUs (Intel Xeon).", "BoltzTraP2, band interpolation and search for valleys (8 atoms, 12 bands, 392 irreducible k-points): 24 s on 4 vCPUs (Intel Xeon).", "Together these used 34 vCPU-minutes."]}}